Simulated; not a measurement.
{"formula": "TlPd2S3", "space_group": "P-3m1", "property": "Bader charges", "method": {"name": "r²SCAN, with Bader's analysis of the density", "program": "our DFT code", "known_error": "In our tests on over 100 crystals, our DFT code's and VASP's mean charges of an element differed by 0.01 e in the median, and by about 0.3 e at most, in perchlorates, where our DFT code's match a calculation with all the electrons."}, "notes": ["Sites are numbered by element in the order of the structure's list, and are given only where an element's atoms differ by 0.05 e or more.", "A Bader charge is not an oxidation state: in a salt it's usually smaller, and in an alloy it also counts how the atoms share the space.", "Our own script averages the atoms' charges, and gives any maximum of the density on a bond between two like atoms of a non-metal or metalloid to those atoms.", "The values leave out spin–orbit coupling."], "caution": "The crystal's structure or ground state is in some doubt; see the notes after the results.", "structure": {"cell": {"a": 7.067, "c": 6.016}, "sites": [["Tl", "2d", "1/3", "2/3", 0.3847], ["Pd", "1a", 0, 0, 0], ["Pd", "3e", 0.5, 0, 0], ["S", "6i", 0.1696, 0.8304, 0.7993]], "relaxed_in": "r²SCAN", "starting_structure": "a calculated one from the Open Quantum Materials Database"}, "values": {"mean_charges_e": {"Tl": 0.63, "Pd": 0.39, "S": -0.47}, "charges_of_unlike_sites_e": {"Pd1": 0.6, "Pd2": 0.32}, "mean_basin_volumes_Å3": {"Tl": 27.9, "Pd": 16.1, "S": 23.3}}, "ground_state": {"method": "r²SCAN", "program": "our DFT code", "energy_above_hull_meV_per_atom": 0, "magnetic_order": "none"}, "notes_on_the_results": {"notes": ["The remaining notes are on the crystal's structure and ground state.", "Without spin–orbit coupling, a narrow gap in r²SCAN of a compound of Sb, Te, Hg or Tl can be too wide as well as too narrow."]}, "run_times": {"this_property": ["Our DFT code, r²SCAN single point with Bader charges (12 atoms, 162 k-points): 29 s on 4 vCPUs (Intel Xeon)."]}}